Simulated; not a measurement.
{"step": "CHCH(O)CHCHC* → CCHCHCHO* + CH*", "face": "W(110)", "about": "Part of a network of reactions for the thermal atomic layer deposition of W on itself. The slab was cut from the crystal at rev-vdW-DF2's lattice (a = 3.172 Å), and is 6.7 Å thick, with its lowest 50% of atoms held. In rev-vdW-DF2's tests of this slab with Cl, CO and an adatom, a finer k-mesh than the energies' moved an energy of adsorption by up to 0.04 eV (2.1%), a wider cell (where the site was the same) by 0.010 eV (0.5%), and more held layers by 0.02 eV (0.8%), where the percentages are of those energies' mean size.", "method": "Plane-wave PAW DFT in our DFT code. rev-vdW-DF2 made the structures and vibrations, from starts that learned potentials proposed, and r²SCAN+rVV10, optB88-vdW and RPBE are single points on those structures. optB88-vdW is close kin to rev-vdW-DF2, so their agreement shows little, and RPBE has no dispersion, so it binds large fragments too weakly. A star marks what is adsorbed. Each fragment is alone in its cell on a clean face, where a film that grows is crowded and rough. Energies are electronic, with no zero-point energy unless they say so. The slab is W64, with its lowest 32 atoms held, in a cell of 1.14 nm² by 25 Å, with a dipole correction. Its k-mesh is 3×3 for structures and 3×3 for energies, which are extrapolated from a Gaussian smearing of 0.2 eV. Each energy had a search for lower electronic states. rev-vdW-DF2's also tested for a magnet, and the other methods have spin only where it found one. Wavenumbers are with the slab held still, so by the reduced mass the stretch of a bond to one of its atoms is too low, by up to about half where that atom is much the lighter. Reactants and products are each at their lowest found, and apart, from runs that aren't among those timed here. Atoms count as bonded within 1.22 times the sum of their covalent radii plus 0.1 Å, and hollows of different stacking aren't told apart.", "search": "The learned potential PET-MAD began 18 scans and 40 guesses with the bonds half made, and refined the lowest, which it also tried at 24 other places. Another learned potential climbed from 32 copies of the lowest tops. DFT tried 2 of the lowest paths, and a lower one may exist. Moves between sites and conformers are taken to be faster than the step. One calculator jumped between all these structures, which is the likely cause of any warning on its trajectory's energy.", "known_errors": ["Against 15 barriers of small molecules on Ru, Rh, Ir and NiAl, derived from measurements (three are those of functionals that match molecular beams, one of them RPBE), the mean absolute error was 0.41 eV (46% of the mean size) in rev-vdW-DF2, 0.50 (55%) in r²SCAN+rVV10, 0.35 (39%) in optB88-vdW and 0.16 (18%) in RPBE. On average rev-vdW-DF2 put the 7 from the gas 0.56 eV (77%) too low, the 5 splittings on the surface 0.29 eV (31%) too low and the 3 recombinations 0.28 eV (22%) too high. In rev-vdW-DF2, 29 differences between them of over 0.2 eV (0.87 on average) were 58% off, and 86% had the right sign. So rev-vdW-DF2 missed our pass mark (0.2 eV and 25%, with differences under 50% off and 85% right in sign). RPBE met it. Trends between faces are barely tested. No measured case had a halogen, a precursor or a large ligand, or was on Mo or a silicide.", "A random 162 steps were searched again on PET-MAD alone, about three times as hard and from another seed. In rev-vdW-DF2 its top was over 0.1 eV lower (about 14% of a typical barrier) in 24, and that much higher in 11. Only 10 of the lower ones were converged saddles that lead to the products, and those were at most 0.5 eV lower.", "As a test of the program alone, VASP made r²SCAN+rVV10 single points on the same structures for 1099 steps of smaller fragments without spin. Its barriers differed from our DFT code's by a mean 0.004 eV (0.6% of their mean size), and by at most 0.03."], "outcome": "The top is a saddle that was converged on DFT's forces, with a negative curvature along its mode. DFT relaxations from its two sides gave the structures before and after it. Those could stop at 0.05 eV/Å, so either may be a shelf and no true minimum.", "top_above_the_reactants_eV": {"rev-vdW-DF2": 0.36, "r²SCAN+rVV10": 0.34, "optB88-vdW": 0.37, "RPBE": 0.34, "range": "0.03 eV, 9% of their mean size (0.03 eV without RPBE)"}, "reaction_energy_eV": {"rev-vdW-DF2": -0.99, "r²SCAN+rVV10": -1.15, "optB88-vdW": -1.03, "RPBE": -1.11, "range": "0.16 eV, 15% of their mean size (0.16 eV without RPBE)", "signs": "agree"}, "rates": {"about": "By transition-state theory, at kT/h over the highest in free energy of the top and the two sides, with no tunnelling, diffusion or count of equivalent paths. Where two fragments meet, a constant is per site, and is to be multiplied by both coverages. The adsorbate's atoms vibrate harmonically on a rigid slab, with imaginary modes and those under 50 cm⁻¹ raised to that, which understates the entropy of what is loosely bound.", "°C": [200, 300, 400], "forward": {"rev-vdW-DF2_zero_point_change_to_the_top_eV": -0.04, "rev-vdW-DF2_prefactor_over_the_top_at_300_°C_per_s": "1.3e+13", "log10_rate_constant_per_s": {"rev-vdW-DF2": [9.6, 10.3, 10.8], "r²SCAN+rVV10": [9.9, 10.5, 11.0], "optB88-vdW": [9.6, 10.3, 10.7], "RPBE": [9.9, 10.5, 10.9], "range": [0.3, 0.2, 0.3], "range_without_RPBE": [0.3, 0.2, 0.3]}}, "backward": {"rev-vdW-DF2_zero_point_change_to_the_top_eV": 0.0, "rev-vdW-DF2_prefactor_over_the_top_at_300_°C_per_s": "2.6e+12", "log10_rate_constant_per_s": {"rev-vdW-DF2": [-2.1, 0.4, 2.2], "r²SCAN+rVV10": [-3.5, -0.7, 1.2], "optB88-vdW": [-2.5, 0.1, 1.9], "RPBE": [-3.1, -0.4, 1.5], "range": [1.4, 1.1, 1.0], "range_without_RPBE": [1.4, 1.1, 1.0]}}}, "in_rev-vdW-DF2": {"apart": {"CHCH(O)CHCHC*": "C to 3 W (×2); C to 1 W (×2); C to 2 W; O to 2 W", "CH*": "C to 4 W", "CCHCHCHO*": "C to 3 W; C to 1 W (×3); O to 2 W"}, "along_the_path": {"before": {"eV_against_the_top_on_the_structures_mesh": -0.37, "parting_C6–C8_Å": 1.58, "bonded": "C to 3 W (×2); C to 1 W (×2); C to 2 W; O to 2 W"}, "top": {"eV_against_the_top_on_the_structures_mesh": 0.0, "parting_C6–C8_Å": 2.0, "bonded": "C to 3 W (×2); C to 1 W (×2); C to 2 W; O to 2 W"}, "after": {"eV_against_the_top_on_the_structures_mesh": -1.06, "parting_C6–C8_Å": 2.97, "bonded": "C to 3 W (×2); C to 1 W (×3); O to 2 W"}}, "at_the_top": {"bonds_to_the_slab_Å": {"C1–W(s)": [2.04, 2.23, 2.24], "C2–W(s)": [2.23], "C4–W(s)": [2.42, 2.45], "C6–W(s)": [2.51], "C8–W(s)": [2.12, 2.21, 2.27], "O10–W(s)": [2.16, 2.16]}, "own_bonds_Å": {"C1–C2": 1.42, "C2–C4": 1.49, "C4–C6": 1.49, "C6–O10": 1.38}, "bader_charge_e": -2.64, "bader_charges_e": {"C1": -0.88, "C2": -0.15, "C4": -0.28, "C6": 0.48, "C8": -0.93, "O10": -1.11}, "work_function_eV": {"clean": 5.02, "with_it": 4.38}, "d_band_centre_of_the_bonded_atoms_when_clean_eV": 0.0, "largest_move_of_a_slab_atom_Å": 0.17, "wavenumbers_cm-1": "376i 185 204 262 321 343 362 400 433 478 490 536 543 612 725 748 814 945 951 983 1069 1100 1190 1235 1284 1332 2983 3002 3010 3022", "structure_Å": "C1 0.00 0.00 1.38; C2 0.78 0.85 2.21; H3 1.46 0.48 2.98; C4 0.66 2.34 2.10; H5 1.42 2.84 2.70; C6 -0.66 3.02 2.22; H7 -0.82 3.44 3.22; C8 -1.07 4.79 1.39; H9 -1.24 5.25 2.37; O10 -1.77 2.35 1.74; W(s) -0.51 -1.49 0.08; W(s) -1.48 1.04 0.05; W(s) 1.37 1.19 0.09; W(s) 0.45 3.72 0.08; W(s) -2.44 3.61 0.12; W(s) -0.50 6.30 0.02"}}, "run_times": ["a search for a fragment's poses with the learned potential PET-MAD (74 atoms): 624 s on 16 vCPUs (Intel Xeon).", "a search for a step's saddles with the learned potential PET-MAD (74 atoms): 553 s on 16 vCPUs (Intel Xeon).", "rev-vdW-DF2 search for a saddle and its ends in our DFT code, with the learned potential PET-MAD choosing the steps (74 atoms): 956 s on 16 vCPUs (AMD EPYC).", "rev-vdW-DF2 relaxation of a slab in our DFT code (64 atoms): 78 s on 16 vCPUs (Intel Xeon).", "rev-vdW-DF2 single point on a slab in our DFT code, with a search for lower electronic states, 3 runs (64 to 74 atoms): 122 to 1,088 s each on 16 vCPUs (AMD EPYC, Intel Xeon).", "r²SCAN+rVV10 single point on a slab in our DFT code, with a search for lower electronic states, 2 runs (64 to 74 atoms): 151 to 158 s each on 16 vCPUs (AMD EPYC).", "optB88-vdW single point on a slab in our DFT code, with a search for lower electronic states, 2 runs (64 to 74 atoms): 45 to 195 s each on 16 vCPUs (AMD EPYC, Intel Xeon).", "RPBE single point on a slab in our DFT code, with a search for lower electronic states, 2 runs (64 to 74 atoms): 29 to 34 s each on 16 vCPUs (AMD EPYC).", "searches for saddles and their ends with a learned potential, and not DFT (74 atoms): 11 s on one shared H100.", "rev-vdW-DF2 force constants of an adsorbate by finite differences in our DFT code, 2 runs (74 atoms): 883 to 1,607 s each on 16 vCPUs (AMD EPYC, Intel Xeon)."]}